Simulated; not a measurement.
{"formula": "Ba2NdCu2NbO8", "space_group": "P4/mmm", "property": "phonon spectrum", "method": {"name": "harmonic phonons by finite displacements in r²SCAN", "program": "Our DFT code for the forces and phonopy 4.13 for the interpolation, with our own scripts for the force constants and sums", "known_error": "In our tests of r²SCAN, 11 of 136 crystals with a measured structure had an imaginary mode, and in 7 crystals whose lowest mode was at 20i to 73i cm⁻¹, VASP's lay within 9 cm⁻¹ of it."}, "notes": ["The force constants are from frozen waves at 8 distinct wavevectors, on a superlattice that is at least 11 Å across.", "The LO–TO splitting is from Born charges and ε∞ found by perturbation theory in our DFT code with PBEsol+U, on the crystal as relaxed in PBEsol+U, with a U of 7 eV on Cu, so the longitudinal modes and the highest frequency are less sure than the rest.", "The optical frequencies at Γ are without the shift of the longitudinal modes.", "The zone's boundary is listed only where a wave doubles the cell.", "The dispersion's lines are in the reciprocal axes of the conventional cell, and run from Γ up to the wave that doubles the primitive cell. A point with * is interpolated, which is least sure for the lowest branches, and can make a real mode imaginary. At ζ = 0 the longitudinal modes have their shift for that direction.", "A negative frequency is an imaginary one.", "Our tests of these vibrations against measurement had no crystal with a partly filled 4f shell in the core.", "The remaining notes are on the crystal's structure and ground state.", "Nd is calculated as trivalent, with its 4f electrons held in the core, so their moment and levels are left out. Its PAW file is pslibrary's, regenerated with an added f projector that was set by agreement with VASP.", "r²SCAN can choose the wrong magnetic order, or give one to a crystal that really has none."], "caution": "Some of these results are doubtful; see the notes after them.", "values": {"has_imaginary_modes": true, "most_imaginary_frequency_cm-1": -116, "most_imaginary_at": "A", "highest_frequency_cm-1": 909, "optical_frequencies_at_gamma_cm-1": [-27, -27, 74, 74, 76, 76, 106, 106, 107, 124, 132, 136, 140, 140, 156, 156, 186, 203, 203, 211, 263, 285, 295, 295, 324, 324, 325, 361, 361, 418, 427, 487, 487, 489, 489, 568, 568, 589, 665], "highest_longitudinal_frequency_at_gamma_cm-1": 673, "frequencies_at_zone_boundary_cm-1": {"A": [-116, 84, 89, 89, 97, 110, 110, 129, 129, 133, 133, 139, 146, 158, 164, 224, 224, 227, 249, 259, 259, 275, 275, 275, 275, 297, 297, 328, 333, 383, 383, 396, 402, 402, 417, 464, 491, 492, 547, 559, 592, 909], "M": [-116, 83, 85, 85, 98, 110, 110, 129, 129, 133, 133, 138, 150, 153, 164, 226, 235, 235, 249, 256, 256, 264, 264, 276, 276, 301, 301, 328, 332, 383, 383, 402, 402, 403, 410, 461, 491, 500, 540, 563, 592, 909], "Z": [-26, -26, 42, 42, 45, 45, 63, 71, 86, 86, 104, 104, 135, 136, 141, 141, 155, 155, 165, 190, 203, 203, 212, 262, 295, 295, 324, 324, 326, 361, 361, 413, 414, 428, 487, 487, 489, 489, 568, 568, 665, 684], "X": [64, 77, 80, 82, 93, 96, 100, 100, 121, 136, 144, 151, 152, 174, 177, 180, 208, 218, 227, 239, 250, 272, 276, 286, 311, 311, 312, 348, 348, 352, 358, 430, 430, 440, 450, 454, 463, 473, 513, 548, 561, 854], "R": [64, 76, 80, 81, 87, 97, 100, 117, 121, 124, 151, 152, 155, 174, 174, 183, 205, 208, 221, 240, 242, 280, 287, 295, 306, 311, 311, 343, 348, 354, 358, 427, 434, 441, 447, 450, 463, 473, 519, 548, 560, 854]}, "dispersion_cm-1": {"(ζ, 0, 0)": {"ζ = 0": [-27, 0, 0, 0, 67, 74, 76, 76, 106, 106, 107, 124, 132, 137, 140, 140, 151, 156, 186, 188, 203, 211, 247, 263, 285, 295, 295, 324, 325, 361, 361, 388, 418, 427, 487, 487, 489, 512, 568, 589, 652, 665], "ζ = 1/4*": [59, 67, 71, 80, 83, 86, 98, 104, 119, 123, 126, 153, 158, 158, 158, 179, 187, 189, 196, 200, 232, 236, 237, 268, 302, 309, 318, 323, 335, 358, 359, 412, 423, 430, 459, 475, 479, 488, 547, 569, 579, 803], "ζ = 1/2": [64, 77, 80, 82, 93, 96, 100, 100, 121, 136, 144, 151, 152, 174, 177, 180, 208, 218, 227, 239, 250, 272, 276, 286, 311, 311, 312, 348, 348, 352, 358, 430, 430, 440, 450, 454, 463, 473, 513, 548, 561, 854]}, "(ζ, ζ, 0)": {"ζ = 0": [-27, 0, 0, 0, 67, 74, 76, 76, 106, 106, 107, 124, 132, 137, 140, 140, 151, 156, 186, 188, 203, 211, 247, 263, 285, 295, 295, 324, 325, 361, 361, 388, 418, 427, 487, 487, 489, 512, 568, 589, 652, 665], "ζ = 1/4": [73, 86, 86, 90, 92, 96, 103, 112, 115, 127, 129, 150, 156, 170, 174, 199, 211, 220, 220, 236, 237, 254, 267, 282, 287, 288, 307, 324, 334, 369, 382, 389, 394, 407, 427, 455, 485, 512, 546, 573, 593, 858], "ζ = 1/2": [-116, 83, 85, 85, 98, 110, 110, 129, 129, 133, 133, 138, 150, 153, 164, 226, 235, 235, 249, 256, 256, 264, 264, 276, 276, 301, 301, 328, 332, 383, 383, 402, 402, 403, 410, 461, 491, 500, 540, 563, 592, 909]}, "(0, 0, ζ)": {"ζ = 0": [-27, -27, 0, 0, 0, 74, 74, 76, 76, 106, 106, 110, 132, 137, 140, 140, 153, 156, 156, 193, 203, 203, 211, 263, 295, 295, 324, 324, 325, 361, 361, 411, 425, 427, 487, 487, 489, 489, 568, 568, 665, 673], "ζ = 1/4*": [-26, -26, 22, 22, 34, 62, 62, 83, 83, 95, 105, 105, 134, 136, 141, 141, 156, 156, 160, 192, 203, 203, 212, 263, 295, 295, 324, 324, 326, 361, 361, 412, 419, 428, 487, 487, 489, 489, 568, 568, 664, 679], "ζ = 1/2": [-26, -26, 42, 42, 45, 45, 63, 71, 86, 86, 104, 104, 135, 136, 141, 141, 155, 155, 165, 190, 203, 203, 212, 262, 295, 295, 324, 324, 326, 361, 361, 413, 414, 428, 487, 487, 489, 489, 568, 568, 665, 684]}}, "density_of_states": {"bin_width_cm-1": 50, "percent_of_modes": [1, 13, 15, 11, 11, 9, 10, 6, 8, 6, 3, 5, 0, 0, 0, 0, 1, 1, 0], "percent_imaginary": 0.3}, "mean_frequency_cm-1": null, "zero_point_energy_meV_per_atom": null, "vibrational_entropy_J_per_K_mol_atoms": null, "isochoric_heat_capacity_J_per_K_mol_atoms": null}, "structure": {"cell": {"a": 3.962, "c": 11.982}, "sites": [["Ba", "2g", 0, 0, 0.3049], ["Nd", "1a", 0, 0, 0], ["Cu", "2h", 0.5, 0.5, 0.1406], ["Nb", "1d", 0.5, 0.5, 0.5], ["O", "2e", 0, 0.5, 0.5], ["O", "2h", 0.5, 0.5, 0.3363], ["O", "4i", 0, 0.5, 0.1268]], "relaxed_in": "r²SCAN", "starting_structure": "a calculated one from the Materials Project"}, "ground_state": {"method": "r²SCAN", "program": "our DFT code", "energy_above_hull_meV_per_atom": 0, "magnetic_order_without_4f_moments": "antiferromagnetic"}, "notes_on_the_results": {"notes": ["There are imaginary modes at 4 of the 8 wavevectors that were calculated. The lowest calculated mode is 116i cm⁻¹ at A. It has 100% of its kinetic energy on O, and moves the atoms mostly perpendicular to c. O moves furthest. So the crystal would distort at 0 K, unless zero-point motion prevents it. Heat can make such a structure stable, which harmonic phonons can't show.", "The sums over the modes don't count as values, since they need every mode to be real. With every imaginary mode, which is 0.3% of all, taken as a real one of the same size, the sums over the zone give a mean frequency of 280 cm⁻¹, a zero-point energy of 52.0 meV per atom, and at 298 K an entropy of 24.7 and a heat capacity of 20.9 J/(K·mol of atoms).", "The forces are those of its calculated antiferromagnetic order at 0 K.", "The remaining notes are on the crystal's structure and ground state.", "Without a U, the gap in r²SCAN of a compound with moments on an open d shell can be several times too narrow."]}, "run_times": {"this_property": ["Our DFT code, r²SCAN single point, 58 runs (spin-polarised): from 24 s (28 atoms, 144 k-points) to 8.7 min (56 atoms, 72 k-points) on 16 vCPUs, summing to 3.6 h.", "Our DFT code, PBEsol+U single point, 3 runs (28 atoms, spin-polarised): from 30 s (32 k-points) to 63 s (100 k-points) on 4 vCPUs (AMD EPYC), summing to 2.1 min.", "Our DFT code, PBEsol+U single point (28 atoms, 128 k-points, spin-polarised): 24 s on 16 vCPUs (AMD EPYC).", "Our DFT code, PBEsol+U search for the lowest filling of the orbitals (28 atoms, 8 k-points, spin-polarised, light settings): 36 s on 4 vCPUs (AMD EPYC).", "Our DFT code, PBEsol+U relaxation (28 atoms, 75 k-points, spin-polarised, 8 steps): 79 s on 16 vCPUs (AMD EPYC).", "Our DFT code, PBEsol+U single point with band energies, 3 runs (28 atoms, 100 k-points, spin-polarised): from 17 s (bands at 10 k-points) to 29 s (bands at 60 k-points) on 16 vCPUs (AMD EPYC), summing to 68 s.", "Our DFT code, PBEsol+U DFPT permittivity and Born charges with their ground state (28 atoms, 64 k-points, 240-point k-mesh for the field's response in a reduced basis, spin-polarised): 12 min on 32 vCPUs (AMD EPYC).", "phonopy, phonon spectrum and thermal properties from given force constants (14 atoms): 4 s on 4 vCPUs (Intel Xeon).", "phonopy, phonon density of states from given force constants (14 atoms): 2 s on 4 vCPUs (Intel Xeon).", "phonopy, phonon dispersion from given force constants (14 atoms): 2 s on 4 vCPUs (Intel Xeon).", "Together these used 65 vCPU-hours."]}}